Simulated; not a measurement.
{"formula": "Li3NdSb2", "space_group": "P-3m1", "property": "electric field gradients and quadrupole couplings", "method": {"name": "r²SCAN", "program": "our DFT code", "known_error": "In our tests on 74 crystals, 83 quadrupole couplings of various elements lay typically 10% from the measured ones, and within 25% four times in five, though small ones can be far off."}, "notes": ["The gradients are for atoms at rest. Vzz is the tensor's principal value of largest size. A coupling is the size of eQVzz/h, for the isotope's tabulated quadrupole moment Q (Stone, IAEA, INDC(NDS)-0833, 2021). A site's number counts its element's sites in the structure's order.", "Spin–orbit coupling is left out, which can move the gradients at and beside Sb. In our tests it moved some heavy elements' by next to nothing, and Bi's in Bi₂Se₃ by over half.", "In our tests on five metals of lanthanides with 4f in the core, each relaxed in both codes, our DFT code's and VASP's gradients at atoms other than the lanthanide and Pt differed by up to a quarter, and small ones and their asymmetries by more.", "Any hyperfine field from the 4f moments of Nd is left out.", "The remaining notes are on the crystal's structure and ground state.", "Nd is calculated as trivalent, with its 4f electrons held in the core, so their moment and levels are left out. Its PAW file is pslibrary's, regenerated with an added f projector that was set by agreement with VASP.", "The ground state's values with spin–orbit coupling are our DFT code's without it, plus the changes that VASP finds in r²SCAN, since our DFT code can't add it with our PAW files that hold 4f electrons in the core."], "caution": "Some of these results are doubtful; see the notes after them.", "structure": {"cell": {"a": 4.592, "c": 7.353}, "sites": [["Li", "1a", 0, 0, 0], ["Li", "2d", "1/3", "2/3", 0.1451], ["Nd", "1b", 0, 0, 0.5], ["Sb", "2d", "1/3", "2/3", 0.7556]], "relaxed_in": "r²SCAN", "starting_structure": "a calculated one from the Materials Project"}, "values": {"sites": {"Li1": {"Vzz_1e21_V_per_m2": -0.02}, "Li2": {"Vzz_1e21_V_per_m2": 0.02}, "Nd": {"Vzz_1e21_V_per_m2": null}, "Sb": {"Vzz_1e21_V_per_m2": 1.0, "asymmetry": 0.0, "Vzz_axis": "along c (towards a neighbouring Li)", "isotope": "121Sb", "quadrupole_coupling_size_MHz": 13.1, "highest_NQR_line_MHz": 3.92}}}, "ground_state": {"method": "r²SCAN", "program": "our DFT code", "energy_above_hull_meV_per_atom": 0, "magnetic_order_without_4f_moments": "none"}, "notes_on_the_results": {"notes": ["In 10²¹ V/m², Vzz comes out as −2.33 (asymmetry 0.00) at Nd. That isn't given as a value, since the 4f electrons are frozen as a round shell, which leaves out their own gradient.", "By Löwdin's projections, Sb's p orbital along the axis of Vzz holds 1.48 electrons, and the two across it 1.48 each on average. These counts move charge from anions to cations, so they compare only between sites with like neighbours, and to about 0.03 electron. In our tests an imbalance of under 0.2 electron followed the gradient poorly.", "At Li1 and Li2, a coarser mesh of k-points may change the gradient by up to a quarter, or by 0.04 × 10²¹ V/m² where it is small.", "At Li1 the asymmetry comes out as 0.00, and 7Li's coupling and highest NQR line as 0.02 and 0.01 MHz. Only Vzz is given as a value, and it shows only that the gradient is near zero, since in a metal so small a one may be mostly the k-mesh's noise.", "At Li2 the asymmetry comes out as 0.00, and 7Li's coupling and highest NQR line as 0.015 and 0.008 MHz. Only Vzz is given as a value, and it shows only that the gradient is near zero, since in a metal so small a one may be mostly the k-mesh's noise.", "The remaining notes are on the crystal's structure and ground state.", "The ground state's bands, in r²SCAN, touch or overlap only slightly, and that functional can close a real gap."]}, "run_times": {"this_property": ["Our DFT code, r²SCAN single point with electric field gradients (6 atoms, 3,564 k-points): 11 s on 16 vCPUs (AMD EPYC).", "Our DFT code, r²SCAN single point with electric field gradients (6 atoms, 1,728 k-points): 16 s on 4 vCPUs (AMD EPYC).", "Our DFT code, r²SCAN single point (6 atoms, 847 k-points): 13 s on 4 vCPUs (AMD EPYC).", "Together these used 4.9 vCPU-minutes."]}}